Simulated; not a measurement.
{"formula": "NaAc5S8", "space_group": "I-4", "property": "effective masses", "method": {"name": "r²SCAN+rVV10 without spin–orbit coupling or phonons, as the bare bands' conductivity masses, averaged over each edge's carriers at 300 K", "program": "The DFT code and BoltzTraP2 26.3.1", "known_error": "In our tests against HSE06 with spin–orbit coupling, r²SCAN's mean masses were 8% off for the electrons of 12 semiconductors and 13% off for the holes of nine, which were mostly too light."}, "notes": ["A carrier's mass is the harmonic mean over directions.", "The distance to the next band is the least at one k-point, among the states within 0.1 eV of the edge.", "Spin–orbit coupling on its heavy atoms can change the masses markedly.", "Spin–orbit coupling splits a degenerate valence top, and can make the holes' density-of-states mass lighter.", "Coordinates of k are in the reciprocal axes of the conventional cell.", "The remaining notes are on the crystal's structure and ground state.", "The gap in r²SCAN+rVV10 is typically 20 to 30% too narrow, by our tests."], "values": {"electron_mass_mₑ": 0.7, "electron_masses_by_direction_mₑ": {"in the ab plane": 0.6, "along c": 1.1}, "electron_density_of_states_mass_mₑ": 0.68, "effective_density_of_conduction_states_at_300_K_per_cm3": 1.4e+19, "conduction_bottom_at": "Γ", "distance_to_the_next_conduction_band_eV": 0.2, "hole_mass_mₑ": 1.5, "hole_masses_by_direction_mₑ": {"in the ab plane": 1.3, "along c": 2.2}, "hole_density_of_states_mass_mₑ": 2.8, "effective_density_of_valence_states_at_300_K_per_cm3": 1.2e+20, "valence_top_at": "zone-boundary point k = (0, 0, 1)", "distance_to_the_next_valence_band_eV": 0.0}, "structure": {"cell": {"a": 8.986, "c": 9.005}, "sites": [["Na", "2a", 0, 0, 0], ["Ac", "2c", 0, 0.5, 0.25], ["Ac", "8g", 0.1313, 0.2514, 0.6299], ["S", "8g", 0.0734, 0.3251, 0.9532], ["S", "8g", 0.0766, 0.1787, 0.3099]], "relaxed_in": "r²SCAN+rVV10", "starting_structure": "a calculated one from the Alexandria database"}, "ground_state": {"method": "r²SCAN+rVV10", "program": "dft", "energy_above_hull_meV_per_atom": 0, "magnetic_order": "none"}, "notes_on_the_results": {"notes": ["Two bands meet at the valence top, to within 5 meV."]}, "run_times": {"this_property": ["r²SCAN+rVV10 single point with band energies, 6 runs (14 atoms, 3×3×3 k-mesh): from 15 s (bands at 31 k-points) to 2.4 min (bands at 320 k-points) on 16 vCPUs, summing to 6.3 min.", "BoltzTraP2, band interpolation and Boltzmann transport (14 atoms, 7 bands, 496 irreducible k-points): 13 s on 4 vCPUs (Intel Xeon).", "Together these used 1.7 vCPU-hours."]}}